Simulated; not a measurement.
{"title": "The residual resistivity of RuAl (CsCl type) with Pd on sites of Ru, 11.8 for each 100 of all its sites, which is 24% of its Ru sites", "composition, at.%": {"Ru": 38.2, "Al": 50.0, "Pd": 11.8}, "the perfect crystal": "RuAl (CsCl type), Pm-3m (221)", "series": ["The residual resistivity of RuAl (CsCl type) with Pd on sites of Ru", "The residual resistivity of RuAl (CsCl type) with defects, about 12 for each 100 of all the crystal's sites", "The residual resistivity of aluminides with Pd on sites of the other element, about 12 for each 100 of all the crystal's sites"], "method": "The Kubo–Greenwood formula, summed by our own script on the levels and velocities of plane-wave PAW DFT in VASP 6.6.1, in r²SCAN, PBEsol and LDA, all on structures that PBEsol relaxed at 400 eV on 2×2×2 k-points. Each method has one self-consistent run on each cell, on 8 other inequivalent k-points, at 400 eV, with a Gaussian smearing of 0.1 eV and the PBE PAW datasets Al, Ru and Pd. These cells have no spin, since PBEsol, begun with parallel moments, had kept none over 0.15 μB by the end of its relaxation, though its iterations can lose weak ones. A periodic cell conducts perfectly by itself, so each one's conductivity, as a mean over directions, was summed with an added scattering rate η of 0.1 to 0.5 eV (a Lorentzian's half width), and fitted to 1/(ρ + aη) + cη. The result is the cells' mean ρ, and the extrapolation is our own. The atoms are at rest, so it leaves out phonons, as well as grain boundaries, surfaces, spin–orbit coupling and localisation beyond the cell.", "structures found by": "Three supercells of different shapes each had 106 Ru and 106 Al sites. In each, 25 random Ru atoms were replaced by Pd. Each cell was shaken and relaxed on the learned potential PET-MAD, and PBEsol then relaxed its atoms and its cell. The disorder is frozen in, and wasn't annealed. We didn't calculate whether the crystal would hold so much, or would hold it in this form, so a real film may instead have other defects, clusters or a second phase.", "our tests": "We compared about 680 of our results with about 3 defects for each 100 sites, in PBEsol, with the dilute limit by another method and program, which they needn't match exactly. In hosts with ample carriers, about 530 defects with no spin gave a median of 0.99 times that limit, with four fifths between 0.78 and 1.22 times, and all between 0.3 and 2.5. Another 70 weak scatterers, whose limit is under 5 µΩ·cm, gave 0.8 to 2.3 times, and 34 that were run with spin 0.2 to 1.9. In semimetals and other hosts with few carriers, 46 gave 0.1 to 3.3 times. That leaves out the cases that we call unresolved and ten whose guests lay in another place, and no larger amount was compared. The functionals share these errors, so their spread is no bound on them.", "lab check": "This method narrowly passed its lab check on crystals. r²SCAN (or PBEsol, for three with moments) was off by a factor of 1.32 on average, where our limit for passing is 1.35, against the measured residual resistivities of 21 crystals with 2 to 26% of vacancies or solutes. It gave 0.6 to 1.3 times the measured value, but 3.5 times for one nitride whose perfect crystal is unstable. It put in the right order all ten pairs that differ only in amount, and whose measured values differ by over 20%. None had interstitials or exchanged atoms, and none was of NiAl, TiN, Ru, Mo, Rh or Ir.", "results": {"r²SCAN": {"the residual resistivity, in µΩ·cm": 23.4, "the same from each cell alone, µΩ·cm": [21.3, 29.7, 19.3], "the same from η of 0.2 to 0.6 eV, µΩ·cm": 25.9, "the same for the perfect crystal, which should give zero, µΩ·cm": 0.2, "states at the Fermi level, per eV and atom": 0.46, "the perfect crystal's states there": 0.78}, "PBEsol": {"the residual resistivity, in µΩ·cm": 23.7, "the same from each cell alone, µΩ·cm": [21.6, 29.4, 20.1], "the same from η of 0.2 to 0.6 eV, µΩ·cm": 26.3, "the same for the perfect crystal, which should give zero, µΩ·cm": 0.2, "states at the Fermi level, per eV and atom": 0.52, "the perfect crystal's states there": 0.81}, "LDA": {"the residual resistivity, in µΩ·cm": 23.7, "the same from each cell alone, µΩ·cm": [21.5, 29.3, 20.2], "the same from η of 0.2 to 0.6 eV, µΩ·cm": 26.2, "the same for the perfect crystal, which should give zero, µΩ·cm": 0.2, "states at the Fermi level, per eV and atom": 0.52, "the perfect crystal's states there": 0.81}}, "the methods' range, as % of their mean": 1, "the resistivity over the number of defects for each 100 of all the sites, µΩ·cm": {"r²SCAN": 2.0, "PBEsol": 2.0, "LDA": 2.0}, "the relaxed cells, in PBEsol": {"density, g/cm³": 8.06, "the perfect crystal's density, g/cm³": 8.06, "swelling over the perfect crystal with as many sites, % by volume (unsure by 0.5 points or more)": 1.0, "the largest principal strain of any cell against the perfect crystal, at equal volumes, % (unsure by up to 2 points)": 0.2, "rms move of the atoms from their sites, Å": 0.06, "shortest and typical distance from an atom of the first element to the nearest of the second, Å": {"Pd–Pd": [2.92, 2.95], "Pd–Ru": [2.92, 2.94], "Pd–Al": [2.54, 2.59], "Ru–Ru": [2.93, 2.98], "Ru–Al": [2.5, 2.54], "Al–Al": [2.78, 2.9]}}, "the first cell": {"vectors, Å": [[0.001, -11.952, 5.971], [2.988, -5.968, -11.926], [14.947, 2.985, 2.983]], "atoms, Å": [["Al", 4.53, -10.49, -7.51], ["Al", 4.53, -16.44, -4.47], ["Al", 4.57, -13.41, -4.46], ["Al", 4.51, -13.38, -1.48], ["Al", 4.51, -10.45, -4.39], ["Al", 4.5, -10.46, -1.48], ["Al", 4.44, -10.44, 1.46], ["Al", 4.42, -10.45, 4.48], ["Al", 4.48, -7.47, -7.51], ["Al", 4.49, -7.53, -4.4], ["Al", 4.53, -7.51, -1.45], ["Al", 4.44, -7.51, 1.46], ["Al", 4.41, -7.47, 4.47], ["Al", 4.48, -4.48, -7.5], ["Al", 4.52, -4.45, -4.42], ["Al", 4.53, -4.51, -1.46], ["Al", 4.42, -4.5, 1.46], ["Al", 7.49, -10.46, -7.49], ["Al", 4.46, -13.41, 1.47], ["Al", 4.47, -1.44, -1.46], ["Al", 4.46, -1.45, 1.5], ["Al", 7.44, -16.45, -4.43], ["Al", 7.42, -13.43, -4.46], ["Al", 7.46, -13.41, -1.51], ["Al", 7.5, -10.45, -4.47], ["Al", 7.46, -10.43, -1.45], ["Al", 7.51, -10.44, 1.46], ["Al", 7.53, -10.45, 4.47], ["Al", 7.55, -7.48, -7.54], ["Al", 7.54, -7.48, -4.4], ["Al", 7.47, -7.47, -1.47], ["Al", 7.49, -7.51, 1.46], ["Al", 7.48, -7.52, 4.45], ["Al", 10.49, -13.47, -4.43], ["Al", 7.51, -4.51, -7.55], ["Al", 7.5, -4.51, -4.36], ["Al", 7.51, -4.51, -1.52], ["Al", 7.54, -4.48, 1.48], ["Al", 10.44, -10.39, -7.47], ["Al", 7.52, -13.41, 1.53], ["Al", 7.56, -1.48, -1.49], ["Al", 7.51, -1.46, 1.49], ["Al", 10.43, -7.47, -7.48], ["Al", 10.49, -4.49, -10.42], ["Al", 10.52, -13.44, -1.47], ["Al", 10.46, -10.38, -4.49], ["Al", 10.51, -10.43, -1.46], ["Al", 10.47, -10.46, 1.5], ["Al", 10.44, -10.41, 4.46], ["Al", 10.45, -7.48, -4.48], ["Al", 10.47, -7.47, -1.47], ["Al", 10.45, -7.45, 1.52], ["Al", 10.46, -7.53, 4.43], ["Al", 13.41, -13.53, -4.42], ["Al", 10.47, -4.51, -7.48], ["Al", 10.49, -4.52, -4.42], ["Al", 10.44, -4.51, -1.51], ["Al", 10.39, -4.54, 1.51], ["Al", 10.39, -4.48, 4.41], ["Al", 10.51, -1.45, -4.43], ["Al", 10.42, -1.47, -1.55], ["Al", 10.38, -1.45, 1.51], ["Al", 13.39, -7.41, -7.47], ["Al", 10.43, 1.54, 1.54], ["Al", 13.37, -13.45, -1.47], ["Al", 13.39, -10.38, -4.42], ["Al", 13.41, -10.41, -1.46], ["Al", 13.45, -10.46, 1.49], ["Al", 13.49, -10.42, 4.46], ["Al", 13.37, -7.47, -4.48], ["Al", 13.41, -7.5, -1.44], ["Al", 13.44, -7.46, 1.5], ["Al", 13.47, -7.51, 4.47], ["Al", 13.51, -7.53, 7.49], ["Al", 13.4, -4.51, -7.47], ["Al", 13.34, -4.53, -4.49], ["Al", 13.42, -4.52, -1.44], ["Al", 13.51, -4.55, 1.5], ["Al", 13.53, -4.52, 4.45], ["Al", 16.5, -10.45, -4.46], ["Al", 13.37, -1.43, -4.47], ["Al", 13.48, -1.43, -1.5], ["Al", 13.55, -1.44, 1.52], ["Al", 13.47, -1.47, 4.42], ["Al", 13.49, 1.55, 1.55], ["Al", 16.42, -4.48, -7.51], ["Al", 16.46, -13.45, -1.5], ["Al", 16.4, -10.42, -1.47], ["Al", 16.41, -10.44, 1.51], ["Al", 1.46, -13.42, 1.45], ["Al", 16.45, -7.47, -4.49], ["Al", 16.45, -7.48, -1.42], ["Al", 1.49, -10.48, -1.51], ["Al", 1.49, -10.47, 1.5], ["Al", 1.48, -10.45, 4.5], ["Al", 16.47, -4.53, -4.5], ["Al", 16.44, -4.56, -1.43], ["Al", 1.43, -7.51, -1.47], ["Al", 1.49, -7.49, 1.48], ["Al", 4.51, -13.46, -7.48], ["Al", 16.44, -1.44, -4.48], ["Al", 1.43, -4.41, -4.47], ["Al", 1.43, -4.47, -1.44], ["Al", 1.54, -4.52, 1.43], ["Al", 1.46, -1.44, -1.44], ["Al", 4.54, -7.42, -10.46], ["Ru", 17.91, -8.93, -5.97], ["Ru", 3.0, -5.94, -11.87], ["Ru", 2.98, -14.88, -5.91], ["Ru", 3.01, -11.98, -3.0], ["Ru", 2.99, -11.98, 0.0], ["Ru", 2.99, -11.98, 2.98], ["Ru", 3.02, -8.95, -5.99], ["Ru", 2.99, -8.96, -2.97], ["Ru", 2.96, -8.98, -0.03], ["Ru", 2.98, -8.99, 2.98], ["Ru", 2.94, -5.97, -8.9], ["Ru", 2.98, -6.0, -0.06], ["Ru", 2.99, -5.99, 2.96], ["Ru", 3.04, -3.05, -5.96], ["Ru", 3.02, -2.98, -0.04], ["Ru", 3.01, 0.02, -0.01], ["Ru", 5.97, -14.92, -5.94], ["Ru", 5.96, -14.93, -2.92], ["Ru", 5.98, -11.9, -5.97], ["Ru", 6.01, -11.92, -2.96], ["Ru", 6.0, -11.97, 0.04], ["Ru", 5.97, -8.96, -8.95], ["Ru", 6.01, -8.96, -2.98], ["Ru", 5.98, -8.98, 0.03], ["Ru", 5.96, -8.98, 3.0], ["Ru", 5.94, -5.98, -8.89], ["Ru", 5.94, -5.97, -2.99], ["Ru", 5.98, -5.96, 0.04], ["Ru", 5.96, -2.93, -2.98], ["Ru", 5.97, -3.03, 2.9], ["Ru", 6.0, 0.02, -0.04], ["Ru", 8.95, -14.9, -2.97], ["Ru", 9.0, -11.99, -5.97], ["Ru", 8.98, -11.98, -0.03], ["Ru", 8.97, -11.93, 2.96], ["Ru", 8.93, -8.97, -5.99], ["Ru", 8.98, -8.99, -2.95], ["Ru", 8.99, -8.97, -0.01], ["Ru", 8.95, -8.97, 2.97], ["Ru", 8.95, -8.94, 5.97], ["Ru", 8.98, -5.97, -8.99], ["Ru", 8.92, -5.95, -5.96], ["Ru", 8.98, -6.0, -2.97], ["Ru", 8.96, -5.99, 0.01], ["Ru", 8.92, -6.0, 3.02], ["Ru", 8.98, -2.99, -3.01], ["Ru", 9.01, -2.98, -0.01], ["Ru", 8.97, -2.99, 2.97], ["Ru", 9.01, 0.03, -0.02], ["Ru", 11.93, -14.94, -2.94], ["Ru", 11.96, -11.93, -3.01], ["Ru", 11.96, -11.93, 0.0], ["Ru", 11.96, -11.92, 3.04], ["Ru", 11.98, -8.98, -5.99], ["Ru", 11.96, -8.94, -2.97], ["Ru", 11.94, -8.94, 0.05], ["Ru", 11.97, -8.96, 2.99], ["Ru", 11.95, -8.95, 6.0], ["Ru", 11.95, -5.97, -8.95], ["Ru", 11.92, -5.99, -5.96], ["Ru", 11.98, -5.99, -2.94], ["Ru", 11.94, -5.95, 0.04], ["Ru", 11.94, -5.94, 3.04], ["Ru", 11.94, -3.0, -5.93], ["Ru", 12.0, -2.98, -2.93], ["Ru", 11.96, -0.02, 2.96], ["Ru", 14.93, -14.9, -2.93], ["Ru", 14.96, -12.0, -0.04], ["Ru", 14.96, -11.98, 2.96], ["Ru", 14.98, -8.94, -3.02], ["Ru", 14.94, -8.98, -0.01], ["Ru", 14.94, -8.95, 2.96], ["Ru", 14.96, -8.96, 5.97], ["Ru", 14.96, -5.99, -5.95], ["Ru", 14.93, -6.0, -0.02], ["Ru", 14.95, -6.02, 3.0], ["Ru", 14.91, -5.98, 5.99], ["Ru", 14.94, -2.99, -0.04], ["Ru", 14.92, -3.0, 2.98], ["Ru", 14.96, 0.03, 0.01], ["Ru", 14.98, 0.02, 3.02], ["Pd", 3.0, -14.92, -2.97], ["Pd", 3.02, -11.91, -5.96], ["Pd", 3.0, -8.96, -8.96], ["Pd", 2.98, -5.99, -5.92], ["Pd", 2.96, -5.96, -3.0], ["Pd", 2.99, -2.99, -2.97], ["Pd", 5.98, -11.93, 2.99], ["Pd", 5.97, -8.93, -5.98], ["Pd", 5.96, -8.97, 5.98], ["Pd", 5.97, -5.98, -5.94], ["Pd", 5.97, -6.0, 2.97], ["Pd", 6.01, -3.01, -5.94], ["Pd", 6.01, -2.97, -0.02], ["Pd", 9.0, -11.95, -2.99], ["Pd", 8.96, -3.0, -5.97], ["Pd", 11.96, -11.95, -5.95], ["Pd", 11.92, -5.96, 6.0], ["Pd", 11.96, -2.95, 0.04], ["Pd", 11.96, -2.98, 2.96], ["Pd", 11.97, 0.02, 0.03], ["Pd", 14.94, -11.93, -3.01], ["Pd", 14.94, -8.98, -5.99], ["Pd", 14.96, -5.99, -3.0], ["Pd", 14.93, -3.01, -5.92], ["Pd", 14.95, -3.03, -3.0]]}, "run_times": ["relaxations with the learned potential PET-MAD, and not DFT, 4 runs (212 atoms): 23 to 30 s each on 4 vCPUs (AMD EPYC).", "PBEsol test for moments, in VASP, 3 runs (212 atoms): 1,251 to 1,714 s each on 32 vCPUs (AMD EPYC).", "PBEsol relaxation, in VASP, 4 runs (212 atoms): 563 to 1,472 s each on 32 vCPUs (AMD EPYC).", "r²SCAN single point with optical matrix elements, in VASP, 6 runs (212 atoms): 1,900 to 3,699 s each on 32 vCPUs (AMD EPYC).", "PBEsol single point with optical matrix elements, in VASP, 6 runs (212 atoms): 965 to 2,471 s each on 32 vCPUs (AMD EPYC, Intel Xeon).", "LDA single point with optical matrix elements, in VASP, 6 runs (212 atoms): 1,323 to 2,359 s each on 32 vCPUs (AMD EPYC)."]}